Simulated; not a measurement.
{"formula": "CaMgGeO4", "space_group": "Pnma", "property": "infrared spectrum", "method": {"name": "r²SCAN, from the harmonic vibrations at Γ and the Born charges", "program": "dft", "known_error": "In our tests of r²SCAN on 200 measured infrared and Raman lines of 41 crystals, half of the frequencies were within 1.6% and nine in ten within 7%, soft ones worst, but no intensity was compared with a measurement."}, "notes": ["By symmetry, the optical modes are 11Ag + 7B1g + 11B2g + 7B3g, seen in Raman spectra alone; 13B1u + 9B2u + 13B3u, seen in infrared spectra alone; and 10Au, seen in neither.", "Only a few kinds of bond are examined in naming a mode's motion, so it may also stretch others.", "The lines are at their harmonic, transverse frequencies. Stability away from Γ wasn't calculated. Intensities are areas, averaged over directions and for a mole of the formula as it's written. A relative one has the largest as 100, and is null where symmetry forbids the line. Brackets give the direction of the field that is absorbed. Only the main shares of the kinetic energy are given.", "The remaining notes are on the crystal's structure and ground state.", "The gap in r²SCAN is typically 20 to 30% too narrow, by our tests."], "values": {"infrared_active_lines": 35, "strongest_line_cm-1": 697, "its_intensity_km_per_mol": 481, "total_intensity_km_per_mol": 3776, "highest_polar_longitudinal_frequency_cm-1": 833, "lines": [{"frequency_cm-1": 76, "symmetry": "Au", "relative_intensity": null, "raman_active": false, "kinetic_energy": "Ge 46%, O 32%, Mg 16%", "motion": "shifts GeO₄ groups"}, {"frequency_cm-1": 102, "symmetry": "B3u (∥ a)", "relative_intensity": 0, "raman_active": false, "kinetic_energy": "Ge 49%, O 32%, Mg 19%", "motion": "shifts GeO₄ groups"}, {"frequency_cm-1": 122, "symmetry": "B3g", "relative_intensity": null, "raman_active": true, "kinetic_energy": "Ca 48%, Ge 30%, O 22%"}, {"frequency_cm-1": 123, "symmetry": "Ag", "relative_intensity": null, "raman_active": true, "kinetic_energy": "Ge 46%, O 28%, Ca 25%", "motion": "shifts GeO₄ groups"}, {"frequency_cm-1": 132, "symmetry": "B2g", "relative_intensity": null, "raman_active": true, "kinetic_energy": "Ge 58%, O 22%, Ca 20%", "motion": "shifts GeO₄ groups"}, {"frequency_cm-1": 142, "symmetry": "Ag", "relative_intensity": null, "raman_active": true, "kinetic_energy": "Ca 46%, Ge 36%, O 18%"}, {"frequency_cm-1": 144, "symmetry": "B1u (∥ c)", "relative_intensity": 0, "raman_active": false, "kinetic_energy": "Ge 57%, O 28%", "motion": "shifts GeO₄ groups"}, {"frequency_cm-1": 160, "symmetry": "B1g", "relative_intensity": null, "raman_active": true, "kinetic_energy": "Ge 62%, O 19%, Ca 19%", "motion": "shifts GeO₄ groups"}, {"frequency_cm-1": 179, "symmetry": "Au", "relative_intensity": null, "raman_active": false, "kinetic_energy": "Mg 49%, O 29%"}, {"frequency_cm-1": 187, "symmetry": "B2g", "relative_intensity": null, "raman_active": true, "kinetic_energy": "Ge 48%, O 28%, Ca 24%", "motion": "shifts GeO₄ groups"}, {"frequency_cm-1": 187, "symmetry": "B2u (∥ b)", "relative_intensity": 1, "raman_active": false, "kinetic_energy": "Mg 55%, O 26%, Ca 16%"}, {"frequency_cm-1": 195, "symmetry": "B3u (∥ a)", "relative_intensity": 2, "raman_active": false, "kinetic_energy": "Ca 77%"}, {"frequency_cm-1": 199, "symmetry": "B2u (∥ b)", "relative_intensity": 12, "raman_active": false, "kinetic_energy": "Ca 41%, Ge 22%, Mg 19%"}, {"frequency_cm-1": 200, "symmetry": "B1u (∥ c)", "relative_intensity": 2, "raman_active": false, "kinetic_energy": "Ca 66%, Mg 18%"}, {"frequency_cm-1": 205, "symmetry": "Au", "relative_intensity": null, "raman_active": false, "kinetic_energy": "Mg 62%, Ca 25%"}, {"frequency_cm-1": 212, "symmetry": "B3g", "relative_intensity": null, "raman_active": true, "kinetic_energy": "O 61%, Ge 29%"}, {"frequency_cm-1": 218, "symmetry": "Ag", "relative_intensity": null, "raman_active": true, "kinetic_energy": "Ge 38%, Ca 37%, O 25%"}, {"frequency_cm-1": 225, "symmetry": "B1u (∥ c)", "relative_intensity": 6, "raman_active": false, "kinetic_energy": "Ca 71%, Ge 16%"}, {"frequency_cm-1": 232, "symmetry": "B2g", "relative_intensity": null, "raman_active": true, "kinetic_energy": "Ca 56%, Ge 24%, O 20%"}, {"frequency_cm-1": 236, "symmetry": "B2u (∥ b)", "relative_intensity": 0, "raman_active": false, "kinetic_energy": "Mg 79%"}, {"frequency_cm-1": 239, "symmetry": "B3g", "relative_intensity": null, "raman_active": true, "kinetic_energy": "O 57%, Ca 29%"}, {"frequency_cm-1": 240, "symmetry": "B1g", "relative_intensity": null, "raman_active": true, "kinetic_energy": "O 84%", "motion": "turns GeO₄ groups"}, {"frequency_cm-1": 244, "symmetry": "B1u (∥ c)", "relative_intensity": 0, "raman_active": false, "kinetic_energy": "Mg 59%, Ge 15%"}, {"frequency_cm-1": 247, "symmetry": "B3u (∥ a)", "relative_intensity": 5, "raman_active": false, "kinetic_energy": "Mg 47%, Ge 27%, Ca 20%"}, {"frequency_cm-1": 248, "symmetry": "B1g", "relative_intensity": null, "raman_active": true, "kinetic_energy": "O 50%, Ca 44%"}, {"frequency_cm-1": 253, "symmetry": "Au", "relative_intensity": null, "raman_active": false, "kinetic_energy": "Ca 36%, Mg 34%, O 29%"}, {"frequency_cm-1": 257, "symmetry": "Ag", "relative_intensity": null, "raman_active": true, "kinetic_energy": "Ca 79%"}, {"frequency_cm-1": 282, "symmetry": "Ag", "relative_intensity": null, "raman_active": true, "kinetic_energy": "O 98%", "motion": "turns GeO₄ groups"}, {"frequency_cm-1": 283, "symmetry": "B3u (∥ a)", "relative_intensity": 66, "raman_active": false, "kinetic_energy": "Ca 56%, O 37%"}, {"frequency_cm-1": 287, "symmetry": "B2u (∥ b)", "relative_intensity": 5, "raman_active": false, "kinetic_energy": "O 70%, Mg 27%", "motion": "turns GeO₄ groups"}, {"frequency_cm-1": 287, "symmetry": "B2g", "relative_intensity": null, "raman_active": true, "kinetic_energy": "Ca 57%, O 34%"}, {"frequency_cm-1": 289, "symmetry": "B2g", "relative_intensity": null, "raman_active": true, "kinetic_energy": "O 77%, Ca 20%"}, {"frequency_cm-1": 293, "symmetry": "B3g", "relative_intensity": null, "raman_active": true, "kinetic_energy": "O 94%", "motion": "turns GeO₄ groups"}, {"frequency_cm-1": 293, "symmetry": "Au", "relative_intensity": null, "raman_active": false, "kinetic_energy": "O 66%, Mg 31%", "motion": "turns GeO₄ groups"}, {"frequency_cm-1": 308, "symmetry": "B1g", "relative_intensity": null, "raman_active": true, "kinetic_energy": "O 84%, Ca 16%"}, {"frequency_cm-1": 317, "symmetry": "B1u (∥ c)", "relative_intensity": 31, "raman_active": false, "kinetic_energy": "Mg 57%, O 40%", "motion": "stretches Mg–O"}, {"frequency_cm-1": 329, "symmetry": "B3u (∥ a)", "relative_intensity": 3, "raman_active": false, "kinetic_energy": "Mg 75%, O 17%", "motion": "stretches Mg–O"}, {"frequency_cm-1": 350, "symmetry": "B2u (∥ b)", "relative_intensity": 17, "raman_active": false, "kinetic_energy": "O 77%", "motion": "stretches Mg–O"}, {"frequency_cm-1": 357, "symmetry": "B1u (∥ c)", "relative_intensity": 25, "raman_active": false, "kinetic_energy": "O 62%, Mg 28%"}, {"frequency_cm-1": 358, "symmetry": "Au", "relative_intensity": null, "raman_active": false, "kinetic_energy": "O 86%", "motion": "turns GeO₄ groups"}, {"frequency_cm-1": 359, "symmetry": "B3u (∥ a)", "relative_intensity": 18, "raman_active": false, "kinetic_energy": "O 80%"}, {"frequency_cm-1": 365, "symmetry": "B2u (∥ b)", "relative_intensity": 76, "raman_active": false, "kinetic_energy": "O 81%"}, {"frequency_cm-1": 367, "symmetry": "Au", "relative_intensity": null, "raman_active": false, "kinetic_energy": "O 63%, Mg 32%", "motion": "stretches Mg–O"}, {"frequency_cm-1": 368, "symmetry": "Ag", "relative_intensity": null, "raman_active": true, "kinetic_energy": "O 90%"}, {"frequency_cm-1": 373, "symmetry": "B2u (∥ b)", "relative_intensity": 38, "raman_active": false, "kinetic_energy": "Mg 78%, O 17%", "motion": "stretches Mg–O"}, {"frequency_cm-1": 375, "symmetry": "B2g", "relative_intensity": null, "raman_active": true, "kinetic_energy": "O 93%"}, {"frequency_cm-1": 375, "symmetry": "B1g", "relative_intensity": null, "raman_active": true, "kinetic_energy": "O 96%", "motion": "bends GeO₄ groups"}, {"frequency_cm-1": 382, "symmetry": "B3g", "relative_intensity": null, "raman_active": true, "kinetic_energy": "O 92%", "motion": "bends GeO₄ groups"}, {"frequency_cm-1": 384, "symmetry": "Au", "relative_intensity": null, "raman_active": false, "kinetic_energy": "Mg 54%, Ca 18%, O 16%"}, {"frequency_cm-1": 395, "symmetry": "B3u (∥ a)", "relative_intensity": 56, "raman_active": false, "kinetic_energy": "O 56%, Mg 28%", "motion": "bends GeO₄ groups"}, {"frequency_cm-1": 397, "symmetry": "B1u (∥ c)", "relative_intensity": 41, "raman_active": false, "kinetic_energy": "O 75%", "motion": "bends GeO₄ groups"}, {"frequency_cm-1": 416, "symmetry": "B3u (∥ a)", "relative_intensity": 5, "raman_active": false, "kinetic_energy": "O 53%, Mg 46%", "motion": "stretches Mg–O"}, {"frequency_cm-1": 425, "symmetry": "Au", "relative_intensity": null, "raman_active": false, "kinetic_energy": "O 85%", "motion": "bends GeO₄ groups"}, {"frequency_cm-1": 425, "symmetry": "B2u (∥ b)", "relative_intensity": 17, "raman_active": false, "kinetic_energy": "O 86%", "motion": "bends GeO₄ groups"}, {"frequency_cm-1": 428, "symmetry": "Ag", "relative_intensity": null, "raman_active": true, "kinetic_energy": "O 88%", "motion": "bends GeO₄ groups"}, {"frequency_cm-1": 436, "symmetry": "B1u (∥ c)", "relative_intensity": 44, "raman_active": false, "kinetic_energy": "O 59%, Mg 41%", "motion": "stretches Mg–O"}, {"frequency_cm-1": 448, "symmetry": "B3u (∥ a)", "relative_intensity": 2, "raman_active": false, "kinetic_energy": "O 76%, Mg 17%", "motion": "bends GeO₄ groups"}, {"frequency_cm-1": 453, "symmetry": "B1u (∥ c)", "relative_intensity": 45, "raman_active": false, "kinetic_energy": "O 75%, Ge 17%", "motion": "bends GeO₄ groups"}, {"frequency_cm-1": 469, "symmetry": "B1u (∥ c)", "relative_intensity": 6, "raman_active": false, "kinetic_energy": "Mg 48%, O 39%", "motion": "stretches Mg–O"}, {"frequency_cm-1": 473, "symmetry": "B2g", "relative_intensity": null, "raman_active": true, "kinetic_energy": "O 85%", "motion": "bends GeO₄ groups"}, {"frequency_cm-1": 474, "symmetry": "B3u (∥ a)", "relative_intensity": 1, "raman_active": false, "kinetic_energy": "O 45%, Mg 26%, Ge 24%", "motion": "bends GeO₄ groups"}, {"frequency_cm-1": 478, "symmetry": "Ag", "relative_intensity": null, "raman_active": true, "kinetic_energy": "O 81%, Ge 17%", "motion": "bends GeO₄ groups"}, {"frequency_cm-1": 480, "symmetry": "B3g", "relative_intensity": null, "raman_active": true, "kinetic_energy": "O 90%", "motion": "bends GeO₄ groups"}, {"frequency_cm-1": 489, "symmetry": "B1g", "relative_intensity": null, "raman_active": true, "kinetic_energy": "O 86%", "motion": "bends GeO₄ groups"}, {"frequency_cm-1": 500, "symmetry": "B2g", "relative_intensity": null, "raman_active": true, "kinetic_energy": "O 75%", "motion": "bends GeO₄ groups"}, {"frequency_cm-1": 660, "symmetry": "Ag", "relative_intensity": null, "raman_active": true, "kinetic_energy": "O 84%, Ge 16%", "motion": "stretches Ge–O antisymmetrically"}, {"frequency_cm-1": 663, "symmetry": "B2g", "relative_intensity": null, "raman_active": true, "kinetic_energy": "O 83%, Ge 17%", "motion": "stretches Ge–O antisymmetrically"}, {"frequency_cm-1": 694, "symmetry": "B3u (∥ a)", "relative_intensity": 76, "raman_active": false, "kinetic_energy": "O 83%", "motion": "stretches Ge–O antisymmetrically"}, {"frequency_cm-1": 696, "symmetry": "B3g", "relative_intensity": null, "raman_active": true, "kinetic_energy": "O 83%, Ge 17%", "motion": "stretches Ge–O antisymmetrically"}, {"frequency_cm-1": 697, "symmetry": "B2u (∥ b)", "relative_intensity": 100, "raman_active": false, "kinetic_energy": "O 83%, Ge 16%", "motion": "stretches Ge–O antisymmetrically"}, {"frequency_cm-1": 704, "symmetry": "Au", "relative_intensity": null, "raman_active": false, "kinetic_energy": "O 82%, Ge 17%", "motion": "stretches Ge–O antisymmetrically"}, {"frequency_cm-1": 704, "symmetry": "B1g", "relative_intensity": null, "raman_active": true, "kinetic_energy": "O 81%, Ge 19%", "motion": "stretches Ge–O antisymmetrically"}, {"frequency_cm-1": 741, "symmetry": "B1u (∥ c)", "relative_intensity": 0, "raman_active": false, "kinetic_energy": "O 96%", "motion": "stretches Ge–O symmetrically"}, {"frequency_cm-1": 750, "symmetry": "Ag", "relative_intensity": null, "raman_active": true, "kinetic_energy": "O 100%", "motion": "stretches Ge–O symmetrically"}, {"frequency_cm-1": 751, "symmetry": "B3u (∥ a)", "relative_intensity": 5, "raman_active": false, "kinetic_energy": "O 97%", "motion": "stretches Ge–O symmetrically"}, {"frequency_cm-1": 755, "symmetry": "B2g", "relative_intensity": null, "raman_active": true, "kinetic_energy": "O 98%", "motion": "stretches Ge–O"}, {"frequency_cm-1": 766, "symmetry": "B1u (∥ c)", "relative_intensity": 36, "raman_active": false, "kinetic_energy": "O 82%, Ge 16%", "motion": "stretches Ge–O antisymmetrically"}, {"frequency_cm-1": 769, "symmetry": "Ag", "relative_intensity": null, "raman_active": true, "kinetic_energy": "O 83%, Ge 17%", "motion": "stretches Ge–O antisymmetrically"}, {"frequency_cm-1": 772, "symmetry": "B1u (∥ c)", "relative_intensity": 41, "raman_active": false, "kinetic_energy": "O 81%, Ge 17%", "motion": "stretches Ge–O antisymmetrically"}, {"frequency_cm-1": 774, "symmetry": "B3u (∥ a)", "relative_intensity": 2, "raman_active": false, "kinetic_energy": "O 82%, Ge 18%", "motion": "stretches Ge–O antisymmetrically"}, {"frequency_cm-1": 778, "symmetry": "B2g", "relative_intensity": null, "raman_active": true, "kinetic_energy": "O 84%", "motion": "stretches Ge–O antisymmetrically"}]}, "structure": {"cell": {"a": 11.241, "b": 6.379, "c": 4.993}, "sites": [["Ca", "4c", 0.2255, 0.25, 0.488], ["Mg", "4a", 0, 0, 0], ["Ge", "4c", 0.42, 0.25, 0.9214], ["O", "4c", 0.0577, 0.25, 0.7559], ["O", "4c", 0.4209, 0.25, 0.2693], ["O", "8d", 0.1474, 0.5319, 0.2645]], "relaxed_in": "r²SCAN", "starting_structure": "a calculated one from the Materials Project"}, "ground_state": {"method": "r²SCAN", "program": "dft", "energy_above_hull_meV_per_atom": 0, "magnetic_order": "none"}, "notes_on_the_results": {"notes": ["The Born charges, as means over directions and each element's atoms, are 2.39 for Ca, 2.03 for Mg, 2.87 for Ge and −1.82 for O. A line's dipole needn't follow from the mean Born charges, since their principal values run from 1.47 to 2.39 for Mg and from −2.40 to −1.44 for O."]}, "run_times": {"this_property": ["r²SCAN DFPT Γ-point phonons, permittivity and Born charges with their ground state (28 atoms, 24 k-points, further k-points of its own for the field's response): 99 s on 16 vCPUs (AMD EPYC)."]}}